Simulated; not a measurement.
{"material": "amorphous Ti₂Y₂O₇ on Si", "family": "amorphous insulators on silicon, germanium and other cubic channels", "design": {"channel": "Si", "host": "Ti", "guest": "Y", "share": 0.5, "nitrogen": 0}, "what": "one periodic stack of amorphous Ti₂Y₂O₇ and Si(001), with two interfaces", "formula": "Ti20Y20O86Si88", "method": "A stack is periodic, with two abrupt interfaces on Si(001), and has no native oxide, interlayer, hydrogen or fixed charge. The insulator has just enough extra anions to take the electrons of the faces' cut bonds. The insulator was melted and quenched between the faces by the learned potential PET-MAD, with every mass set to 25 u, under restraints that keep the channel whole, its back bonds free of anions, the anions apart and the film unpolarised. Then r²SCAN relaxed it for up to about eight steps at one k-point, with the channel's inner planes held, and lined up the two sides by the potentials at their atoms. The insulator's edges are medians over 6 cells of the glass alone, which PET-MAD quenched and r²SCAN relaxed. They are from PBE0 with 1/ε∞ of exact exchange, in one snapshot of PET-MAD's zero-point and 300 K vibrations. The channel's edges are HSE06's at r²SCAN's lattice, with the valence edge raised as spin–orbit coupling raises r²SCAN's. The code is our DFT code, but for the channel's lattice and spin–orbit shift and the glass's ε∞, which are VASP's.", "check_against_measurements": {"summary": "This method failed its check, against internal photoemission from one group on 12 channels and photoemission from seven groups on silicon. Between channels, a change in the insulator's conduction edge over the channel's valence edge was 0.68 eV off (root mean square), where 0.5 was allowed and predicting no change gives 0.70. A change of insulator was 0.69 eV off for electrons, against 0.64, and 0.87 for holes, against 0.92. Without silica, both were about twice as far off as predicting no change. Against internal photoemission, the conduction edges of insulators other than silica lay 0.5 eV too low on silicon, on average, and 0.5 eV too high on germanium. Barriers for holes were 0.7 eV too high on average, and Al₂O₃'s and HfO₂'s on silicon 0.9 to 2.3 eV too high. Nine of the alloy channels weren't compared, SiGe among them. The channel's gap, which the barrier for electrons subtracts, is unchecked, as are the density, the permittivity and the bonds.", "properties": {}}, "caveats": ["The potential feels no long-range field, and it sets where the ions near the interface end up, and so the interface's dipole. Melting eight pairs again in r²SCAN moved their mean barriers by up to 0.7 eV, and the standard errors leave that out.", "A stack has a gap if r²SCAN gives it over 0.3 eV at its one k-point. The others are averaged in, and the mean is unsound if they are the majority.", "By our own rule, a cell is partly crystallised if its cations' strongest Bragg peak is over half a perfect crystal's. Glassy ones have 0.15 to 0.4 of it, and some lie between.", "The hybrid's gaps of these glasses can miss those of real films by about 2 eV either way. Silica's is 9.9 eV against a measured 8.9 (Afanas'ev and Stesmans, 2000)."], "against_photoemission": "This very pair wasn't compared. In the check's TiO₂ on Si, the barrier for holes is 1.13 eV above one group's measured value. In the check's Y₂O₃ on Si, the insulator's conduction edge over the channel's valence edge is 0.13 eV below the median of 2 series of measurements (whose values span 0.4 eV), and the barrier for holes is 0.14 eV below the median of 2 series of measurements (whose values span 0.8 eV). This design may miss by another amount.", "this_stack": {"electron_barrier_ev": 0.755, "hole_barrier_ev": 3.349, "r2scan_gap_at_one_k_point_ev": 0.683}, "mean_of_all_stacks": {"electron_barrier_ev": 0.731, "hole_barrier_ev": 3.373, "percent_with_a_gap": 100.0}, "partly_crystallised": false, "strongest_bragg_peak_of_the_cations": 0.312, "mean_atom_of_the_channel_faces": {"bonds_to_insulator_anions": 2.0, "bonds_to_insulator_cations": 0.0, "bonds_along_the_face": 0.0, "share_with_under_four_bonds": 0.0}, "largest_force_left_ev_angstrom": 0.105, "quench_ps": 13.8, "structure_from_learned_potential": {"lattice_angstrom": [[10.88, 0.0, 0.0], [0.0, 10.88, 0.0], [0.0, 0.0, 30.612]], "sites_fractional": [["Si", 0.02, 0.0102, 0.4513], ["Si", 0.2305, 0.2198, 0.4532], ["Si", 0.9752, 0.4783, 0.4452], ["Si", 0.2613, 0.7656, 0.4386], ["Si", 0.4876, 0.9558, 0.449], ["Si", 0.7798, 0.2594, 0.4429], ["Si", 0.5176, 0.5095, 0.4489], ["Si", 0.7291, 0.722, 0.4412], ["Si", 0.1289, 0.369, 0.4055], ["Si", 0.3797, 0.1175, 0.4077], ["Si", 0.1197, 0.8777, 0.399], ["Si", 0.3734, 0.6133, 0.4016], ["Si", 0.6258, 0.3689, 0.4029], ["Si", 0.882, 0.1141, 0.4011], ["Si", 0.6252, 0.868, 0.3985], ["Si", 0.873, 0.6161, 0.398], ["Si", 0.0032, 0.2479, 0.3573], ["Si", 0.2522, 0.0033, 0.3571], ["Si", 0.9966, 0.7488, 0.3556], ["Si", 0.2464, 0.4937, 0.3572], ["Si", 0.4968, 0.2458, 0.3589], ["Si", 0.75, 0.9981, 0.3562], ["Si", 0.4958, 0.7439, 0.3556], ["Si", 0.7444, 0.4944, 0.3549], ["Si", 0.125, 0.125, 0.311], ["Si", 0.375, 0.375, 0.311], ["Si", 0.125, 0.625, 0.311], ["Si", 0.375, 0.875, 0.311], ["Si", 0.625, 0.125, 0.311], ["Si", 0.875, 0.375, 0.311], ["Si", 0.625, 0.625, 0.311], ["Si", 0.875, 0.875, 0.311], ["Si", 0.0, 0.0, 0.2666], ["Si", 0.25, 0.25, 0.2666], ["Si", 0.0, 0.5, 0.2666], ["Si", 0.25, 0.75, 0.2666], ["Si", 0.5, 0.0, 0.2666], ["Si", 0.75, 0.25, 0.2666], ["Si", 0.5, 0.5, 0.2666], ["Si", 0.75, 0.75, 0.2666], ["Si", 0.125, 0.375, 0.2221], ["Si", 0.375, 0.125, 0.2221], ["Si", 0.125, 0.875, 0.2221], ["Si", 0.375, 0.625, 0.2221], ["Si", 0.625, 0.375, 0.2221], ["Si", 0.875, 0.125, 0.2221], ["Si", 0.625, 0.875, 0.2221], ["Si", 0.875, 0.625, 0.2221], ["Si", 0.0, 0.25, 0.1777], ["Si", 0.25, 0.0, 0.1777], ["Si", 0.0, 0.75, 0.1777], ["Si", 0.25, 0.5, 0.1777], ["Si", 0.5, 0.25, 0.1777], ["Si", 0.75, 0.0, 0.1777], ["Si", 0.5, 0.75, 0.1777], ["Si", 0.75, 0.5, 0.1777], ["Si", 0.125, 0.125, 0.1333], ["Si", 0.375, 0.375, 0.1333], ["Si", 0.125, 0.625, 0.1333], ["Si", 0.375, 0.875, 0.1333], ["Si", 0.625, 0.125, 0.1333], ["Si", 0.875, 0.375, 0.1333], ["Si", 0.625, 0.625, 0.1333], ["Si", 0.875, 0.875, 0.1333], ["Si", 0.9978, 0.005, 0.0853], ["Si", 0.2426, 0.2534, 0.0894], ["Si", 0.9939, 0.51, 0.0895], ["Si", 0.2418, 0.7559, 0.0866], ["Si", 0.4984, 0.005, 0.0886], ["Si", 0.7465, 0.2498, 0.0852], ["Si", 0.4993, 0.5043, 0.0877], ["Si", 0.7461, 0.7523, 0.0878], ["Si", 0.1171, 0.3855, 0.047], ["Si", 0.3667, 0.1278, 0.0453], ["Si", 0.1196, 0.882, 0.0373], ["Si", 0.3715, 0.6314, 0.0441], ["Si", 0.62, 0.381, 0.0402], ["Si", 0.8763, 0.1304, 0.0374], ["Si", 0.6258, 0.8836, 0.0434], ["Si", 0.8718, 0.6316, 0.0417], ["Si", 0.9856, 0.2885, 0.9962], ["Si", 0.2684, 0.9924, 0.9938], ["Si", 0.9683, 0.7772, 0.9929], ["Si", 0.2514, 0.4966, 0.0013], ["Si", 0.4573, 0.281, 0.0015], ["Si", 0.7594, 0.9884, 0.9934], ["Si", 0.4747, 0.7811, 0.0021], ["Si", 0.7692, 0.4869, 0.9966], ["O", 0.2384, 0.0581, 0.9481], ["O", 0.1282, 0.3781, 0.5681], ["Ti", 0.3476, 0.3592, 0.8393], ["O", 0.7528, 0.1896, 0.4882], ["Y", 0.2474, 0.2522, 0.9254], ["O", 0.6967, 0.3594, 0.8044], ["O", 0.4401, 0.969, 0.6289], ["Ti", 0.2411, 0.2689, 0.5625], ["O", 0.138, 0.8808, 0.7987], ["O", 0.8868, 0.6285, 0.769], ["O", 0.2074, 0.9602, 0.5401], ["O", 0.6203, 0.8184, 0.6016], ["O", 0.4009, 0.1992, 0.683], ["Y", 0.5483, 0.1029, 0.9047], ["O", 0.4227, 0.4277, 0.7188], ["Ti", 0.938, 0.8485, 0.8989], ["O", 0.3438, 0.0151, 0.7917], ["O", 0.6821, 0.0361, 0.9526], ["O", 0.1605, 0.2168, 0.6885], ["Ti", 0.5662, 0.861, 0.6587], ["O", 0.1178, 0.121, 0.4613], ["Ti", 0.0623, 0.9568, 0.7477], ["O", 0.724, 0.5546, 0.9532], ["O", 0.8855, 0.728, 0.6656], ["O", 0.1857, 0.1897, 0.8593], ["O", 0.882, 0.6952, 0.5794], ["O", 0.1739, 0.1313, 0.5917], ["Y", 0.536, 0.9991, 0.5667], ["O", 0.9873, 0.9539, 0.5004], ["O", 0.6116, 0.6312, 0.4579], ["O", 0.8755, 0.3697, 0.4553], ["O", 0.0289, 0.9699, 0.8873], ["O", 0.0397, 0.5494, 0.6322], ["O", 0.3707, 0.8601, 0.4537], ["Ti", 0.3444, 0.8946, 0.7521], ["O", 0.429, 0.2504, 0.8706], ["O", 0.0853, 0.1326, 0.7655], ["O", 0.3734, 0.7308, 0.7672], ["O", 0.2477, 0.4358, 0.8773], ["O", 0.9318, 0.4517, 0.8346], ["Y", 0.5473, 0.3874, 0.5619], ["O", 0.5219, 0.7388, 0.9534], ["Ti", 0.0104, 0.2068, 0.7108], ["Ti", 0.7983, 0.509, 0.8081], ["O", 0.5485, 0.9521, 0.497], ["O", 0.6741, 0.1655, 0.6495], ["O", 0.3447, 0.3802, 0.9864], ["Ti", 0.2476, 0.8024, 0.5383], ["O", 0.8186, 0.4679, 0.6541], ["Y", 0.044, 0.2869, 0.8168], ["O", 0.3756, 0.3039, 0.5966], ["Ti", 0.1901, 0.5929, 0.6528], ["O", 0.2397, 0.3481, 0.7889], ["Ti", 0.4012, 0.8067, 0.9091], ["Y", 0.2962, 0.1891, 0.7502], ["O", 0.1894, 0.7364, 0.4847], ["Ti", 0.751, 0.9357, 0.8189], ["Y", 0.2763, 0.0609, 0.6513], ["Y", 0.2828, 0.5428, 0.7618], ["O", 0.6501, 0.5444, 0.7603], ["O", 0.0037, 0.7317, 0.9428], ["Ti", 0.716, 0.3241, 0.659], ["O", 0.8933, 0.9054, 0.7904], ["Ti", 0.4156, 0.3701, 0.6601], ["O", 0.8785, 0.1815, 0.8243], ["Y", 0.1329, 0.6076, 0.8928], ["O", 0.737, 0.0288, 0.5741], ["Ti", 0.051, 0.0293, 0.5591], ["Y", 0.5462, 0.6695, 0.8031], ["Y", 0.8409, 0.0478, 0.6385], ["Y", 0.8034, 0.8152, 0.7284], ["Y", 0.5867, 0.114, 0.7145], ["O", 0.9075, 0.2398, 0.6581], ["O", 0.3682, 0.8779, 0.9803], ["O", 0.7215, 0.0706, 0.7663], ["O", 0.5695, 0.4046, 0.6386], ["O", 0.7756, 0.8577, 0.8765], ["O", 0.6626, 0.8307, 0.7869], ["O", 0.7754, 0.7624, 0.4898], ["O", 0.4674, 0.9354, 0.7142], ["O", 0.1414, 0.6182, 0.8067], ["O", 0.1625, 0.7542, 0.6478], ["Ti", 0.7271, 0.1905, 0.8086], ["O", 0.6295, 0.5703, 0.5682], ["O", 0.8608, 0.88, 0.9736], ["O", 0.4076, 0.7835, 0.5493], ["O", 0.1156, 0.7331, 0.5665], ["O", 0.76, 0.3281, 0.5798], ["O", 0.9876, 0.7324, 0.8577], ["O", 0.0677, 0.2663, 0.9538], ["O", 0.2171, 0.967, 0.7161], ["O", 0.942, 0.1599, 0.5651], ["O", 0.1524, 0.5536, 0.709], ["O", 0.9541, 0.028, 0.704], ["Y", 0.2165, 0.99, 0.8574], ["O", 0.4446, 0.4775, 0.8068], ["Ti", 0.0008, 0.7471, 0.6188], ["O", 0.2487, 0.7728, 0.8916], ["Y", 0.9532, 0.3648, 0.6007], ["O", 0.5006, 0.7243, 0.8709], ["O", 0.9723, 0.35, 0.74], ["O", 0.7102, 0.6005, 0.8452], ["O", 0.3291, 0.5039, 0.6414], ["O", 0.9995, 0.5493, 0.4898], ["Y", 0.9693, 0.7281, 0.5145], ["Ti", 0.0301, 0.7338, 0.7973], ["Ti", 0.7488, 0.1789, 0.548], ["O", 0.2758, 0.253, 0.5026], ["O", 0.4979, 0.2333, 0.7702], ["O", 0.4125, 0.9606, 0.8891], ["O", 0.1927, 0.5545, 0.9582], ["O", 0.702, 0.9451, 0.6807], ["O", 0.019, 0.795, 0.7355], ["O", 0.6654, 0.3178, 0.715], ["Ti", 0.5614, 0.3954, 0.7599], ["O", 0.9934, 0.9294, 0.6031], ["O", 0.8717, 0.3823, 0.9841], ["Y", 0.7224, 0.6375, 0.626], ["O", 0.4848, 0.4647, 0.4973], ["Y", 0.9507, 0.5337, 0.7066], ["Y", 0.6751, 0.6894, 0.907], ["Y", 0.5892, 0.7208, 0.5299], ["O", 0.4722, 0.2167, 0.9548], ["O", 0.6156, 0.719, 0.682], ["O", 0.5783, 0.1912, 0.5493], ["O", 0.6662, 0.0757, 0.848]]}, "structure_after_r2scan": {"lattice_angstrom": [[10.88, 0.0, 0.0], [0.0, 10.88, 0.0], [0.0, 0.0, 30.612]], "sites_fractional": [["Si", 0.028, 0.0139, 0.451], ["Si", 0.2353, 0.2225, 0.452], ["Si", 0.9773, 0.4787, 0.4452], ["Si", 0.2626, 0.7639, 0.4376], ["Si", 0.4869, 0.952, 0.45], ["Si", 0.7847, 0.259, 0.4422], ["Si", 0.523, 0.5132, 0.4482], ["Si", 0.736, 0.7261, 0.4399], ["Si", 0.1308, 0.3697, 0.4058], ["Si", 0.3818, 0.1161, 0.4082], ["Si", 0.1232, 0.879, 0.3988], ["Si", 0.3754, 0.6124, 0.4015], ["Si", 0.627, 0.3668, 0.4038], ["Si", 0.8864, 0.1143, 0.401], ["Si", 0.6271, 0.871, 0.3991], ["Si", 0.8783, 0.6174, 0.3978], ["Si", 0.0053, 0.2492, 0.357], ["Si", 0.2542, 0.0046, 0.3567], ["Si", 0.9989, 0.7506, 0.3552], ["Si", 0.2471, 0.4941, 0.3569], ["Si", 0.4974, 0.2456, 0.3588], ["Si", 0.7515, 0.9997, 0.356], ["Si", 0.4979, 0.7453, 0.3557], ["Si", 0.7456, 0.4952, 0.3554], ["Si", 0.125, 0.125, 0.311], ["Si", 0.375, 0.375, 0.311], ["Si", 0.125, 0.625, 0.311], ["Si", 0.375, 0.875, 0.311], ["Si", 0.625, 0.125, 0.311], ["Si", 0.875, 0.375, 0.311], ["Si", 0.625, 0.625, 0.311], ["Si", 0.875, 0.875, 0.311], ["Si", 0.0, 0.0, 0.2666], ["Si", 0.25, 0.25, 0.2666], ["Si", 0.0, 0.5, 0.2666], ["Si", 0.25, 0.75, 0.2666], ["Si", 0.5, 0.0, 0.2666], ["Si", 0.75, 0.25, 0.2666], ["Si", 0.5, 0.5, 0.2666], ["Si", 0.75, 0.75, 0.2666], ["Si", 0.125, 0.375, 0.2221], ["Si", 0.375, 0.125, 0.2221], ["Si", 0.125, 0.875, 0.2221], ["Si", 0.375, 0.625, 0.2221], ["Si", 0.625, 0.375, 0.2221], ["Si", 0.875, 0.125, 0.2221], ["Si", 0.625, 0.875, 0.2221], ["Si", 0.875, 0.625, 0.2221], ["Si", 0.0, 0.25, 0.1777], ["Si", 0.25, 0.0, 0.1777], ["Si", 0.0, 0.75, 0.1777], ["Si", 0.25, 0.5, 0.1777], ["Si", 0.5, 0.25, 0.1777], ["Si", 0.75, 0.0, 0.1777], ["Si", 0.5, 0.75, 0.1777], ["Si", 0.75, 0.5, 0.1777], ["Si", 0.125, 0.125, 0.1333], ["Si", 0.375, 0.375, 0.1333], ["Si", 0.125, 0.625, 0.1333], ["Si", 0.375, 0.875, 0.1333], ["Si", 0.625, 0.125, 0.1333], ["Si", 0.875, 0.375, 0.1333], ["Si", 0.625, 0.625, 0.1333], ["Si", 0.875, 0.875, 0.1333], ["Si", 0.9991, 0.0039, 0.0855], ["Si", 0.244, 0.2522, 0.0895], ["Si", 0.9955, 0.5085, 0.0898], ["Si", 0.2436, 0.755, 0.0866], ["Si", 0.4985, 0.0044, 0.0891], ["Si", 0.7485, 0.2488, 0.0855], ["Si", 0.5009, 0.5029, 0.0877], ["Si", 0.7478, 0.751, 0.088], ["Si", 0.1196, 0.3845, 0.0476], ["Si", 0.3679, 0.1263, 0.0453], ["Si", 0.1223, 0.8814, 0.0372], ["Si", 0.3741, 0.6308, 0.0439], ["Si", 0.6226, 0.3789, 0.0404], ["Si", 0.8791, 0.1298, 0.0377], ["Si", 0.6271, 0.8836, 0.0444], ["Si", 0.874, 0.6294, 0.0418], ["Si", 0.9908, 0.2868, 0.997], ["Si", 0.2717, 0.9916, 0.9935], ["Si", 0.9705, 0.7762, 0.9941], ["Si", 0.2547, 0.4943, 0.0024], ["Si", 0.4604, 0.2778, 0.0021], ["Si", 0.7619, 0.9864, 0.9952], ["Si", 0.4785, 0.7811, 0.0028], ["Si", 0.7734, 0.4833, 0.9974], ["O", 0.2443, 0.057, 0.9472], ["O", 0.1486, 0.3843, 0.5694], ["Ti", 0.3629, 0.3636, 0.8393], ["O", 0.7664, 0.1859, 0.488], ["Y", 0.2551, 0.2533, 0.9266], ["O", 0.7156, 0.3608, 0.8049], ["O", 0.4633, 0.9791, 0.6291], ["Ti", 0.2596, 0.2747, 0.5607], ["O", 0.1509, 0.8895, 0.7978], ["O", 0.9033, 0.634, 0.7682], ["O", 0.2208, 0.9524, 0.5414], ["O", 0.6321, 0.8196, 0.6016], ["O", 0.424, 0.2051, 0.6828], ["Y", 0.5633, 0.1091, 0.9049], ["O", 0.4463, 0.435, 0.7183], ["Ti", 0.9534, 0.8476, 0.8978], ["O", 0.3639, 0.0164, 0.791], ["O", 0.6872, 0.0339, 0.9534], ["O", 0.1848, 0.2244, 0.6868], ["Ti", 0.588, 0.8673, 0.6584], ["O", 0.1237, 0.1248, 0.4643], ["Ti", 0.0898, 0.9626, 0.7445], ["O", 0.7279, 0.5495, 0.9534], ["O", 0.9051, 0.7311, 0.6658], ["O", 0.2053, 0.1931, 0.8582], ["O", 0.895, 0.6984, 0.58], ["O", 0.1943, 0.1354, 0.5883], ["Y", 0.5606, 0.0019, 0.5664], ["O", 0.9968, 0.9562, 0.5005], ["O", 0.6174, 0.635, 0.4542], ["O", 0.874, 0.3733, 0.4555], ["O", 0.0444, 0.97, 0.8866], ["O", 0.0558, 0.5522, 0.6321], ["O", 0.3706, 0.8553, 0.4568], ["Ti", 0.3708, 0.8986, 0.7509], ["O", 0.4486, 0.2575, 0.8693], ["O", 0.11, 0.138, 0.7637], ["O", 0.3941, 0.7346, 0.7665], ["O", 0.2587, 0.4385, 0.8764], ["O", 0.9504, 0.4562, 0.8332], ["Y", 0.5671, 0.3893, 0.5618], ["O", 0.5303, 0.7398, 0.9543], ["Ti", 0.0343, 0.2139, 0.7094], ["Ti", 0.8147, 0.5141, 0.8082], ["O", 0.5473, 0.9456, 0.4986], ["O", 0.6994, 0.172, 0.6496], ["O", 0.348, 0.3779, 0.9874], ["Ti", 0.2546, 0.7917, 0.536], ["O", 0.8368, 0.4746, 0.654], ["Y", 0.066, 0.2938, 0.815], ["O", 0.393, 0.3036, 0.5966], ["Ti", 0.208, 0.5965, 0.6504], ["O", 0.2599, 0.3521, 0.7871], ["Ti", 0.4161, 0.8117, 0.9095], ["Y", 0.3177, 0.1911, 0.7493], ["O", 0.1864, 0.7321, 0.4828], ["Ti", 0.7639, 0.935, 0.8196], ["Y", 0.2982, 0.0738, 0.648], ["Y", 0.3023, 0.5474, 0.7605], ["O", 0.6694, 0.5472, 0.762], ["O", 0.0101, 0.734, 0.9435], ["Ti", 0.737, 0.3315, 0.6593], ["O", 0.9037, 0.9019, 0.792], ["Ti", 0.435, 0.3751, 0.66], ["O", 0.9053, 0.1833, 0.823], ["Y", 0.1463, 0.6089, 0.8939], ["O", 0.758, 0.032, 0.5744], ["Ti", 0.0686, 0.0285, 0.5567], ["Y", 0.5632, 0.6716, 0.8046], ["Y", 0.8664, 0.0562, 0.6372], ["Y", 0.817, 0.8176, 0.7282], ["Y", 0.61, 0.1197, 0.7133], ["O", 0.9307, 0.2493, 0.6575], ["O", 0.3734, 0.8783, 0.9804], ["O", 0.7404, 0.0751, 0.7663], ["O", 0.589, 0.4067, 0.6384], ["O", 0.7903, 0.8557, 0.8765], ["O", 0.6733, 0.8338, 0.7864], ["O", 0.7794, 0.761, 0.4897], ["O", 0.4943, 0.9416, 0.7145], ["O", 0.1583, 0.6263, 0.8031], ["O", 0.1804, 0.7574, 0.6462], ["Ti", 0.7524, 0.1923, 0.8091], ["O", 0.6487, 0.5706, 0.569], ["O", 0.861, 0.8762, 0.9765], ["O", 0.4069, 0.7523, 0.5504], ["O", 0.1242, 0.7254, 0.5652], ["O", 0.7784, 0.3321, 0.5787], ["O", 0.0064, 0.7336, 0.8571], ["O", 0.0757, 0.2654, 0.9548], ["O", 0.2435, 0.9723, 0.7141], ["O", 0.9599, 0.1627, 0.5666], ["O", 0.1739, 0.5601, 0.7073], ["O", 0.9801, 0.0385, 0.7023], ["Y", 0.2308, 0.9933, 0.8578], ["O", 0.4617, 0.4813, 0.807], ["Ti", 0.017, 0.7501, 0.6179], ["O", 0.2646, 0.7733, 0.8921], ["Y", 0.9706, 0.3714, 0.5991], ["O", 0.518, 0.7304, 0.8716], ["O", 0.9966, 0.3559, 0.7394], ["O", 0.7282, 0.6028, 0.8467], ["O", 0.3493, 0.508, 0.6405], ["O", 0.0005, 0.5457, 0.4911], ["Y", 0.9735, 0.7266, 0.513], ["Ti", 0.0453, 0.7413, 0.796], ["Ti", 0.7701, 0.1818, 0.5475], ["O", 0.2882, 0.2619, 0.5003], ["O", 0.5162, 0.237, 0.7687], ["O", 0.4263, 0.966, 0.8891], ["O", 0.1967, 0.549, 0.9582], ["O", 0.7254, 0.9513, 0.6791], ["O", 0.0341, 0.8045, 0.7346], ["O", 0.6872, 0.324, 0.7154], ["Ti", 0.5811, 0.3976, 0.7605], ["O", 0.0123, 0.9318, 0.6018], ["O", 0.8762, 0.3792, 0.9843], ["Y", 0.7392, 0.6441, 0.6254], ["O", 0.5007, 0.4861, 0.5], ["Y", 0.9719, 0.54, 0.7057], ["Y", 0.6888, 0.6907, 0.9096], ["Y", 0.5878, 0.7056, 0.5268], ["O", 0.474, 0.2161, 0.9545], ["O", 0.6391, 0.7272, 0.6835], ["O", 0.5981, 0.1936, 0.5498], ["O", 0.6896, 0.0803, 0.8492]]}, "definitions": "The barrier for holes is the channel's valence edge less the insulator's, and that for electrons is the insulator's conduction edge less the channel's. By our own rule, the glass's valence edge passes over one filled level for every 20 anions, which in oxides usually puts it 0.2 to 0.7 eV under the highest, and with nitrogen can put it further. Its conduction edge passes over up to as many empty levels that are spread over fewer than ten atoms.", "run_times": ["r²SCAN and HSE06 on the channel's crystal in our DFT code (8 atoms): 26 s on 16 vCPUs (Intel Xeon).", "melt, quench and vibrations of the glass with PET-MAD, 6 runs (99 atoms): 2,020 to 2,360 s each on 4 vCPUs (AMD EPYC).", "r²SCAN relaxation of the glass in our DFT code, 6 runs (99 atoms): 101 to 805 s each on 16 vCPUs (AMD EPYC, Intel Xeon).", "levels of the glass in our DFT code, once with HSE06 and twice with dielectric-dependent PBE0, 6 runs (99 atoms): 215 to 1,195 s each on 16 vCPUs (AMD EPYC, Intel Xeon).", "melt and quench of the insulator on the channel with PET-MAD, 10 runs (214 atoms): 1,303 to 2,255 s each on 16 vCPUs (AMD EPYC).", "r²SCAN relaxation of the stack in our DFT code, 10 runs (214 atoms): 120 to 254 s each on 16 vCPUs (AMD EPYC, Intel Xeon)."]}